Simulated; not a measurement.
{"formula": "Ca5Ga2N4", "space_group": "Cmce", "property": "band gap", "method": {"name": "HSE06, without phonons or spin–orbit coupling", "program": "dft", "known_error": "In our tests HSE06 left no gap in two magnets that are measured to have one of about 1 eV or more."}, "notes": ["The calculation keeps the crystal's symmetry, so it could miss a gap that needs orbitals or charges to order, or atoms to pair.", "The remaining notes are on the crystal's structure and ground state.", "r²SCAN can give a metal moments that are too large, or that the real one lacks, and can choose the wrong order."], "structure": {"cell": {"a": 4.845, "b": 11.106, "c": 14.263}, "sites": [["Ca", "4a", 0, 0, 0], ["Ca", "8f", 0, 0.1157, 0.3267], ["Ca", "8f", 0, 0.2283, 0.5802], ["Ga", "8f", 0, 0.0929, 0.808], ["N", "8f", 0, 0.0794, 0.1572], ["N", "8f", 0, 0.1943, 0.9191]], "relaxed_in": "r²SCAN", "starting_structure": "a calculated one from the Materials Project"}, "values": {"band_gap_eV": 0.0}, "ground_state": {"method": "r²SCAN", "program": "dft", "energy_above_hull_meV_per_atom": 0, "band_gap_eV": 0.0, "magnetic_order": "ferromagnetic", "kind_of_order_is_decided_in_this_method": false}, "notes_on_the_results": {"notes": ["Neither spin has a gap at the Fermi level in HSE06."]}, "run_times": {"this_property": ["HSE06 single point with band energies (22 atoms, 54 k-points, bands at 7 k-points, spin-polarised): 4.4 min on 32 vCPUs (AMD EPYC)."]}}